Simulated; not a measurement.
{"formula": "Sc11Ge10", "space_group": "I4/mmm", "property": "lattice thermal conductivity", "of": {"temperature_K": 300}, "method": {"name": "the phonons' Boltzmann equation with three-phonon, four-phonon and isotope scattering but none by electrons, and wave-like tunnelling between branches, on forces from r²SCAN", "program": "The DFT code, phono3py 4.13 and FourPhonon 1.3, with our own scripts for the force constants", "known_error": "In our test on six metals, against the lattice's part in published calculations that have the electrons' scattering, three came within 15% and three were about 2 to 4 times too high, and four carbides and nitrides that we checked for their high values were 4 to 9 times too high."}, "notes": ["The conductivity is a mean over directions, for the perfect lattice as it is at 0 K, whether or not that survives to this temperature.", "The force constants were fitted to the forces in 34 randomly displaced supercells, without the long-range forces of Born charges, which need a gap.", "In r²SCAN the crystal has no gap, or one of under 0.1 eV. Heat that electrons carry, which is most of a good metal's, is left out, and so is their scattering of phonons. In our test, InAs, InSb and black phosphorus, whose calculated gaps are under 0.1 eV, came within 13% of their measured conductivities. Cu, TiC and θ-TaN came within 15% of the lattice's part in published calculations that have that scattering, but W was 4 times as high. Al was about 2 to 3.5 times as high as published even without it. TiN, HfN, TaC and NbC, which were checked for their high values, were 4 to 9 times as high as published lattice parts.", "The strongest bonds set the cubic forces' share, which says little of a loosely held atom.", "The carriers' medians are weighted by the heat that each mode carries, and that of the free path needn't be the product of the other two. These medians follow whichever modes still carry the heat, so more scattering can raise them.", "Branches are counted from the lowest at each wavevector.", "The phonons' mesh has 150 wavevectors, and a listed mode's share of the heat is that of all its equivalent wavevectors together. The modes nearest Γ also stand for the longer waves that the mesh misses, so their shares, and those of the lowest frequencies, depend on the mesh.", "Tunnelling between branches is in the conductivity, and is left out of the shares of the heat and of the medians.", "The grains' walls are taken to scatter every phonon. The values by axis within one grain have the bulk crystal's tunnelling.", "An element's sites are numbered in the order in which the structure lists them.", "The heat capacity and the diffusivity too are the vibrations' alone.", "The supercells' electrons are smeared by 0.2 eV, which weakens any anomaly that comes from the Fermi surface.", "Wavevectors q are in the reciprocal axes of the conventional cell."], "structure": {"cell": {"a": 10.276, "c": 15.308}, "sites": [["Sc", "4e", 0, 0, 0.3372], ["Sc", "8h", 0.1762, 0.1762, 0], ["Sc", "16n", 0, 0.2521, 0.1895], ["Sc", "16n", 0, 0.3282, 0.3984], ["Ge", "4d", 0, 0.5, 0.25], ["Ge", "4e", 0, 0, 0.1158], ["Ge", "8h", 0.3754, 0.3754, 0], ["Ge", "8i", 0.3564, 0, 0], ["Ge", "16m", 0.2069, 0.2069, 0.3213]], "relaxed_in": "r²SCAN", "starting_structure": "a calculated one from the Materials Project"}, "values": {"conductivity_W_per_m_K": 2.1, "conductivity_by_axis_W_per_m_K": {"a": 2.3, "b": 2.3, "c": 1.7}, "isotopically_pure_conductivity_W_per_m_K": 2.1, "conductivity_in_100_nm_grains_W_per_m_K": 1.6, "conductivity_by_axis_within_one_100_nm_grain_W_per_m_K": {"a": 1.8, "b": 1.8, "c": 1.2}, "frequency_below_which_heat_is_carried_in_100_nm_grains_cm-1": {"50%": 53, "90%": 149}, "percent_of_heat_by_the_lowest_three_branches_in_100_nm_grains": 67, "lattice_thermal_diffusivity_mm2_per_s": 1.0, "isochoric_heat_capacity_MJ_per_m3_K": 2.02, "heat_carriers": {"median_free_path_nm": 31, "median_speed_km_per_s": 3.0, "median_lifetime_ps": 8.6, "percent_of_heat_capacity_that_carries_half_the_heat": 0.42}, "frequency_below_which_heat_is_carried_cm-1": {"50%": 52, "90%": 137}, "percent_of_heat_by_frequency_cm-1": {"0 to 40": 38, "40 to 60": 28, "60 to 80": 14, "80 to 100": 4, "100 to 120": 3, "120 to 140": 5, "140 to 160": 4, "over 160": 5}, "percent_of_heat_by_branch": {"1": 23, "2": 24, "3": 29, "4": 2, "5": 2, "6": 1, "7 to 126": 20}, "modes_that_carry_the_most_heat": [{"branch": 3, "at": "q = (1/5, 0, 0)", "equivalent_wavevectors": 4, "frequency_cm-1": 36, "speed_km_per_s": 5.5, "lifetime_ps": 16, "percent_of_heat": 6.5}, {"branch": 3, "at": "q = (1/5, 0, 1/3)", "equivalent_wavevectors": 8, "frequency_cm-1": 53, "speed_km_per_s": 5.0, "lifetime_ps": 10, "percent_of_heat": 6.5}, {"branch": 1, "at": "q = (1/5, 0, 0)", "equivalent_wavevectors": 4, "frequency_cm-1": 22, "speed_km_per_s": 3.3, "lifetime_ps": 33, "percent_of_heat": 5.0}, {"branch": 3, "at": "q = (1/5, 1/5, 0)", "equivalent_wavevectors": 4, "frequency_cm-1": 54, "speed_km_per_s": 5.4, "lifetime_ps": 12, "percent_of_heat": 4.3}, {"branch": 2, "at": "q = (1/5, 0, 0)", "equivalent_wavevectors": 4, "frequency_cm-1": 24, "speed_km_per_s": 3.6, "lifetime_ps": 23, "percent_of_heat": 4.1}, {"branch": 3, "at": "q = (0, 0, 1/3)", "equivalent_wavevectors": 2, "frequency_cm-1": 37, "speed_km_per_s": 5.0, "lifetime_ps": 20, "percent_of_heat": 3.9}, {"branch": 2, "at": "q = (1/5, 0, 1/3)", "equivalent_wavevectors": 8, "frequency_cm-1": 34, "speed_km_per_s": 3.3, "lifetime_ps": 13, "percent_of_heat": 3.7}, {"branch": 3, "at": "q = (1/5, 1/5, 1/3)", "equivalent_wavevectors": 8, "frequency_cm-1": 65, "speed_km_per_s": 4.7, "lifetime_ps": 7.6, "percent_of_heat": 3.6}], "heat_capacity_weighted_anharmonic_linewidth_percent_of_frequency": 1.3, "cubic_forces_at_classical_thermal_displacements_percent_of_harmonic": 17, "four_phonon_percent_of_heat_carrying_phonons_scattering": 6, "tunnelling_percent_of_conductivity": 16}, "ground_state": {"method": "r²SCAN", "program": "dft", "energy_above_hull_meV_per_atom": 17, "magnetic_order": "none"}, "notes_on_the_results": {"notes": ["The conductivity would be 6% higher without four-phonon scattering, and unchanged in the relaxation-time approximation.", "Our own correction for the longest sound waves, which phono3py's mesh samples poorly, gives 16% of the conductivity.", "Tunnelling isn't calculated again for the mean values without four-phonon scattering, with one isotope of each element and in grains, but is held at 0.34 W/(m K).", "By the fitted force constants, the lowest optical mode at Γ is 79 cm⁻¹, moving the atoms mostly along c, with 78% of its kinetic energy on Ge (65% on Ge3) and 22% on Sc (21% on Sc4); and the lowest mode of the waves that double the cell, at q = (1/2, 0, 1/2), is 57 cm⁻¹, with 65% of its kinetic energy on Ge (26% on Ge5 and 24% on Ge3) and 35% on Sc (17% on Sc4).", "A separate calculation of its harmonic spectrum, by frozen waves, found no imaginary mode at its own wavevectors."]}, "run_times": {"this_property": ["Drawing of randomly displaced supercells: 4 s on 4 vCPUs (AMD EPYC).", "r²SCAN single point, 38 runs: from 2.3 min (126 atoms, 12 k-points) to 9.5 min (210 atoms, 9 k-points) on 16 vCPUs, summing to 3.4 h.", "phono3py and FourPhonon, phonon Boltzmann transport with three-phonon scattering and randomly sampled four-phonon processes, after a fit of force constants to given forces (42 atoms, 150 three-phonon q-points): 9.7 min on 16 vCPUs (AMD EPYC).", "Together these used 57 vCPU-hours."]}}